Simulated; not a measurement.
{"formula": "Rb3Mn2SnCl9", "space_group": "P-3m1", "property": "magnetic ordering temperature, exchange couplings and magnons", "method": {"name": "r²SCAN+U+rVV10 (U = 1.7 eV on Mn) fit to collinear orders' energies, with a classical Monte Carlo", "program": "The DFT code and UppASD 6.0.2", "known_error": "On oxides and fluorides with a U it was mostly too low, and came within a quarter of the measured ordering temperature for 7 of 9 in our first test but only 1 of 11 in a second, where it gave 0.1 to 2 times the measured one, and it was far too high for a ferromagnetic iodide."}, "notes": ["The couplings are from the energies of collinear orders, with the relaxed crystal held. 12 runs were made, in cells of up to 30 atoms. The k-meshes have 12 to 36 points.", "The Curie–Weiss temperature is much rougher than an ordering temperature, and can have the wrong sign where couplings compete.", "With the same couplings, quantum spins S would have mean-field and Curie–Weiss temperatures (S + 1)/S times as large as these classical ones.", "With a U the couplings and magnons may still be too strong. Classical spins order too low, which can hide that in the temperature.", "The values leave out spin–orbit coupling.", "The remaining notes are on the crystal's structure and ground state.", "In our tests on five chlorides and bromides, the gap in r²SCAN with a U was up to 1.5 eV too narrow.", "r²SCAN+U+rVV10 can choose the wrong magnetic order, or give one to a crystal that really has none."], "caution": "Some of these results are doubtful; see the notes after them.", "values": {"neel_temperature_K": null}, "structure": {"cell": {"a": 7.307, "c": 9.049}, "sites": [["Rb", "1a", 0, 0, 0], ["Rb", "2d", "1/3", "2/3", 0.3254], ["Mn", "2d", "1/3", "2/3", 0.8454], ["Sn", "1b", 0, 0, 0.5], ["Cl", "3e", 0.5, 0, 0], ["Cl", "6i", 0.174, 0.826, 0.6817]], "relaxed_in": "r²SCAN+U+rVV10 (U = 1.7 eV on Mn)", "starting_structure": "a calculated one from the Alexandria database"}, "ground_state": {"method": "r²SCAN+U+rVV10", "program": "dft", "energy_above_hull_meV_per_atom": 29, "magnetic_order": "antiferromagnetic"}, "notes_on_the_results": {"notes": ["The fit is too poor for any of the figures below to be given as a value. Such a misfit comes from couplings of more than two spins, from orbitals that are filled differently in different orders, or from longer couplings than could be fitted.", "They are fitted to E = −Σ J e·e over pairs of unit vectors, so a positive J favours parallel spins. There are 5 couplings, out to 9.0 Å, which take in those of longer bonds. Of the couplings, 4 are too small to tell from none, and taken as none. The fit misses the energies by 1.9 meV per spin, where those energies span 19 meV per spin. The spins are Mn 5.0 μB, by the orders' net moments.", "The chief couplings in meV, each with the first atom's number of such neighbours and how their spins lie: Mn–Mn −5.55 (3 at 5.06 Å, opposed).", "All of one atom's couplings add up to: Mn +16.7 meV. In such a sum each counts as positive where it favours this order. In the model, parallel spins lie 17 meV per spin above this order, with the structure held.", "In the model this order is stable against every small turn, so no spiral, canting or other order lies lower.", "In a classical Monte Carlo (UppASD) it orders at 23 K, against 64 K in mean field. In one direction its order has next to no stiffness, since its layers or chains are hardly coupled or since couplings cancel, and a lone layer or chain of such spins never quite orders. So the Monte Carlo's figure is only an estimate: the temperature at which the order spreads across the finite sample that was simulated, or across one of its layers. Whether and where the real crystal orders would depend on its anisotropy and on quantum fluctuations, which are left out. The Curie–Weiss temperature is −64 K for these classical spins.", "Magnons, by UppASD's linear spin-wave theory without anisotropy: their band is 6.7 meV wide, and long waves travel at 3.0 km/s in the fastest direction. The long waves' speed in the slowest direction couldn't be settled."]}, "run_times": {"this_property": ["r²SCAN+U+rVV10 single point, 2 runs (15 atoms, 36 k-points, spin-polarised): 15 to 21 s each on 4 vCPUs (Intel Xeon).", "r²SCAN+U+rVV10 single point, 10 runs (30 atoms, spin-polarised): from 8 s to 20 s (both of those: 12 k-points) on 16 vCPUs (Intel Xeon), summing to 2.0 min.", "UppASD, classical Heisenberg Monte Carlo temperature scan with the model's ground state and spin waves (2 spins and 3 couplings per cell, supercells of some thousands of spins): 20 s on 16 vCPUs (Intel Xeon).", "Together these used 40 vCPU-minutes."]}}